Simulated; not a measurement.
{"formula": "AcAlPuO6", "space_group": "P312", "property": "Bader charges", "method": {"name": "r²SCAN+U (U = 1 eV on Pu), with Bader's analysis of the density", "program": "our DFT code", "known_error": "In our tests on over 100 crystals, our DFT code's and VASP's mean charges of an element differed by 0.01 e in the median, and by about 0.3 e at most, in perchlorates, where our DFT code's match a calculation with all the electrons."}, "notes": ["A Bader charge is not an oxidation state: in a salt it's usually smaller, and in an alloy it also counts how the atoms share the space.", "Our own script averages the atoms' charges, and gives any maximum of the density on a bond between two like atoms of a non-metal or metalloid to those atoms.", "The values leave out spin–orbit coupling.", "The remaining notes are on the crystal's structure and ground state.", "With spin–orbit coupling a gap in r²SCAN+U is usually too narrow, so it needn't be nearer the real one than the gap without.", "r²SCAN+U can choose the wrong magnetic order, or give one to a crystal that really has none."], "caution": "The crystal's structure or ground state is in some doubt; see the notes after the results.", "values": {"mean_charges_e": {"Al": 2.59, "Ac": 2.41, "Pu": 2.66, "O": -1.28}, "mean_basin_volumes_Å3": {"Al": 3.3, "Ac": 22.7, "Pu": 13.8, "O": 15.1}}, "structure": {"cell": {"a": 5.265, "c": 5.426}, "sites": [["Al", "1a", 0, 0, 0], ["Ac", "1d", "1/3", "2/3", 0.5], ["Pu", "1e", "2/3", "1/3", 0], ["O", "6l", 0.3143, 0.0288, 0.2032]], "relaxed_in": "r²SCAN+U (U = 1 eV on Pu)", "starting_structure": "a calculated one from the Alexandria database"}, "ground_state": {"method": "r²SCAN+U", "program": "our DFT code", "energy_above_hull_meV_per_atom": 124, "magnetic_order": "ferromagnetic", "kind_of_order_is_decided_in_this_method": false}, "notes_on_the_results": {"notes": ["The remaining notes are on the crystal's structure and ground state.", "The ground state's moments on plutonium are the spins alone, without the orbital moments that spin–orbit coupling brings. The real moments on plutonium, and their order, may be quite different, or they may vanish.", "The magnetic order is undecided, since the lowest states are too close to rank with confidence.", "The gap depends on the order: in r²SCAN+U and on the same k-points, another state, with opposed spins and no net moment, has a gap that is 0.10 eV wider."]}, "run_times": {"this_property": ["Our DFT code, r²SCAN+U single point with Bader charges (9 atoms, 392 k-points, spin-polarised): 62 s on 4 vCPUs (Intel Xeon)."]}}